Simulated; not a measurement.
{"formula": "Zn4B6O12S", "space_group": "I-43m", "property": "core-level binding energy in X-ray photoemission", "of": {"line": "O 1s"}, "method": {"name": "HSE06 without the valence electrons' spin–orbit coupling, with a core electron taken out of one atom in a supercell of 92 atoms, and the valence electrons relaxed (ΔSCF)", "program": "dft", "known_error": "In our tests without moments, this calculation in HSE06 missed 25 measured lines of B to Ti by 0.45 eV on average, mostly on the low side."}, "notes": ["The hole leaves the supercell charged. The DFT code adds 0.66 eV for its periodic images, with the electrons' permittivity of 3.3 that it gives in r²SCAN.", "Counted from the valence band's top, an energy tells as much of that top as of the atom's charge, and a spectrum that is counted from the Fermi level would lie higher.", "The energies are the calculation's own, with no measured line to set their scale. In the supercell, the DFT code's search for a lower state of the electrons was off. Satellites, vibrations and surfaces are left out.", "The remaining notes are on the crystal's structure and ground state.", "The gap in r²SCAN is typically 20 to 30% too narrow, by our tests."], "values": {"binding_energy_from_the_valence_band_top_eV": 527.94, "counted_from": "the valence band's top"}, "structure": {"cell": {"a": 7.622}, "sites": [["Zn", "8c", 0.1711, 0.1711, 0.1711], ["B", "12d", 0.25, 0.5, 0], ["O", "24g", 0.1429, 0.1429, 0.425], ["S", "2a", 0, 0, 0]], "relaxed_in": "r²SCAN", "starting_structure": "a measured one from the Crystallography Open Database"}, "ground_state": {"method": "r²SCAN", "program": "dft", "energy_above_hull_meV_per_atom": 0, "magnetic_order": "none"}, "notes_on_the_results": {"notes": ["The same calculation in plain r²SCAN gives 529.40 eV. Part of that difference is the core's own, and alike in all of the element's crystals."]}, "run_times": {"this_property": ["HSE06 single point (23 atoms, 32 k-points): 21 s on 16 vCPUs (AMD EPYC).", "r²SCAN DFPT permittivity and Born charges with their ground state (23 atoms, 4×4×4 k-mesh): 33 s on 16 vCPUs (Intel Xeon).", "pydefect, image-charge correction: 2 s on 4 vCPUs (AMD EPYC).", "HSE06 ΔSCF core-level binding energy from a ground state and a spin-polarised core-hole run (92 atoms, 2×2×2 k-mesh): 20 min on 32 vCPUs (Intel Xeon).", "r²SCAN single point (23 atoms, 32 k-points): 7 s on 4 vCPUs (Intel Xeon).", "r²SCAN ΔSCF core-level binding energy from a ground state and a spin-polarised core-hole run (92 atoms, 2×2×2 k-mesh): 95 s on 16 vCPUs (Intel Xeon).", "Together these used 11 vCPU-hours."]}}